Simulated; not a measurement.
{"formula": "Bi2MgCrO6", "space_group": "P-1", "property": "relaxed structure and formation energy", "method": {"name": "r²SCAN+U (U = 1 eV on Cr)", "program": "dft", "known_error": "On oxides and halides with a U in our tests, it missed measured formation enthalpies by 0.03 eV per atom and volumes by 1% on average. Its competing phases and elements may have used any of our builds. Put on one zero, their energies agreed within 0.13 meV per atom in nine of ten, but about one magnetic run in fifty ended in another state."}, "notes": ["A learned potential took the relaxation's first steps, and DFT finished it. No distortion of lower symmetry was looked for, except any that an order of spins or orbitals brings, so the crystal may be unstable against one.", "The values with spin–orbit coupling rest on a further run, with no atom moved and the spins started along c. All the others leave it out. In our tests on four compounds of Pb, formation energies lay 0.12 eV per atom below measured enthalpies on average without the coupling, and 0.03 below with it.", "The hull is built from a list of measured and predicted phases of these elements, in the same method. Most of those were relaxed by a learned potential and then loosely by DFT, which in a few left the potential's cell as it was.", "The energies of the metals with a U, and of O₂, F₂ and Cl₂, each have a shift that is fitted to measured formation enthalpies.", "A label such as O1 counts that element's sites, in the structure's order.", "The formation energy is relative to rhombohedral Bi, hcp Mg, Cr's fitted energy and O₂'s fitted energy.", "Our list of phases has no other structure of this formula, so none was compared.", "r²SCAN+U can choose the wrong magnetic order, or give one to a crystal that really has none.", "With a U, an order of the d orbitals can distort a crystal far more than it really does."], "caution": "Some of these results are doubtful; see the notes after them.", "structure": {"cell": {"a": 5.43, "b": 5.458, "c": 5.502, "alpha": 60.74, "beta": 89.56, "gamma": 60.27}, "sites": [["Bi", "2i", 0.2213, 0.5222, 0.7178], ["Mg", "1a", 0, 0, 0], ["Cr", "1f", 0.5, 0, 0.5], ["O", "2i", 0.199, 0.4909, 0.3122], ["O", "2i", 0.1994, 0.9964, 0.3195], ["O", "2i", 0.352, 0.9278, 0.819]], "relaxed_in": "r²SCAN+U (U = 1 eV on Cr)", "before_relaxation": {"source": "a calculated one from the Alexandria database", "space_group": "C2/m", "cell": {"a": 9.676, "b": 5.512, "c": 5.553, "beta": 124.38}, "sites": [["Bi", "4i", 0.2495, 0, 0.7212], ["Mg", "2a", 0, 0, 0], ["Cr", "2d", 0, 0.5, 0.5], ["O", "4i", 0.2627, 0, 0.1593], ["O", "8j", 0.0642, 0.2536, 0.32]]}}, "values": {"formation_energy_eV_per_atom": -1.875, "energy_above_hull_meV_per_atom": 89, "band_gap_eV": 0.0, "states_at_fermi_level_per_eV_per_atom": 0.07, "unenhanced_sommerfeld_coefficient_mJ_per_K2_per_mol_of_atoms": 0.16, "density_g_per_cm3": 8.35, "volume_Å3_per_atom": 11.74, "magnetic_order": "ferromagnetic", "kind_of_order_is_decided_in_this_method": false, "net_moment_μB_per_formula_unit": 2.0, "formation_energy_with_spin_orbit_eV_per_atom": -1.779, "band_gap_with_spin_orbit_eV": 0.0, "states_at_fermi_level_with_spin_orbit_per_eV_per_atom": 0.09, "dimensions_of_bonding": 3, "is_polar": false, "nearest_neighbours_Å": {"Cr–O": 1.87, "Mg–O": 2.06, "Bi–O": 2.33}, "neighbours": {"Bi": "7 O at 2.33 to 2.91 Å [4 more O at 3.10 to 3.19 Å]", "Mg": "6 O (4 at 2.06 and 2 at 2.10 Å) [MgO₆ octahedron, angles 85 to 95°]", "Cr": "6 O (2 at 1.87, 2 at 1.93 and 2 at 1.97 Å) [CrO₆ octahedron, angles 87 to 93°]", "O1": "1 Cr at 1.97 Å, 1 Mg at 2.06 Å and 2 Bi at 2.33 Å", "O2": "1 Cr at 1.93 Å, 1 Mg at 2.06 Å and 2 Bi at 2.38 and 2.39 Å", "O3": "1 Cr at 1.87 Å, 1 Mg at 2.10 Å and 3 Bi (1 at 2.49, 1 at 2.70 and 1 at 2.91 Å)"}, "shortest_distances_of_other_pairs_Å": {"Bi–Cr": 3.23, "Bi–Mg": 3.28, "Bi–Bi": 3.58, "Mg–Cr": 3.85}, "lowest_mixture_of_other_formulas": [{"formula": "Bi8CrO15", "space_group": "P2_1/m", "share_of_atoms": 0.48, "formation_energy_eV_per_atom": -1.472}, {"formula": "MgCr2O4", "space_group": "Fd-3m", "share_of_atoms": 0.233, "formation_energy_eV_per_atom": -2.621, "structure_is_from": "the Materials Project"}, {"formula": "Bi6Cr2O15", "space_group": "Ccc2", "share_of_atoms": 0.153, "formation_energy_eV_per_atom": -1.566, "structure_is_from": "the Materials Project"}, {"formula": "MgO", "space_group": "Fm-3m", "share_of_atoms": 0.133, "formation_energy_eV_per_atom": -3.047, "structure_is_from": "the Materials Project"}], "energy_above_that_mixture_meV_per_atom": 89}, "notes_on_the_results": {"notes": ["The states at the Fermi level are averaged over about 0.1 eV. Its bands overlap so little that this average may be what gives it most of them, so they and the Sommerfeld coefficient are only rough.", "The crystal's relaxation began in space group C2/m with 10 atoms in the primitive cell, and didn't keep that symmetry.", "Through its 7 O, Bi shares edges with 4 Bi, 3 Mg and 3 Cr, and corners with 2 Bi, 1 Mg and 1 Cr. Through its 6 O, Mg shares edges with 6 Bi, and corners with 2 Bi and 6 Cr. Through its 6 O, Cr shares edges with 6 Bi, and corners with 2 Bi and 6 Mg.", "The magnetic order is undecided, since the lowest states are too close to rank with confidence.", "Occupations of the d shells' natural orbitals, out of 1 for each spin, with U = 1 eV on Cr: Cr, majority 0.98, 0.97, 0.44, 0.40, 0.35 and minority 0.33, 0.30, 0.19, 0.15, 0.12.", "The electrons with a U may settle in several states, and this is the lowest that a search found in this cell. The orbitals with a U have less symmetry than the starting structure, and the atoms were free to follow.", "It has no gap, as the valence and conduction bands overlap, by at least 0.14 eV.", "With spin–orbit coupling it has no gap, as the valence and conduction bands, of both spins together, overlap by at least 0.20 eV. Without it there is none, as they overlap by at least 0.14 eV. The two overlaps come from different k-points, so a change in them needn't all be the coupling's.", "The crystal comes out as a metal with its U, which suits insulators: a U favours moments, and an order of charges or orbitals that would open a gap can be missed."]}, "run_times": {"relaxation_and_ground_state": ["The learned potential PET-OMat, first guess at the structure, which DFT may not use (10 atoms): 7 s on 4 vCPUs (Intel Xeon).", "r²SCAN+U single point, 20 runs: from 12 s (10 atoms, 72 k-points, spin-polarised) to 25 s (10 atoms, 100 k-points, spin-polarised) on 4 vCPUs (AMD EPYC), summing to 6.3 min.", "r²SCAN+U single point, 17 runs (spin-polarised): from 9 s (20 atoms, 108 k-points, light settings) to 3.5 min (40 atoms, 256 k-points) on 16 vCPUs (AMD EPYC), summing to 9.9 min.", "r²SCAN+U search for the lowest filling of the orbitals, 3 runs (spin-polarised, light settings): from 16 s (20 atoms, 12 k-points) to 42 s (10 atoms, 3×3×3 k-mesh) on 4 vCPUs (AMD EPYC), summing to 97 s.", "r²SCAN+U relaxation, 4 runs (spin-polarised): from 29 s (10 atoms, 7×7×7 k-mesh, 8 steps) to 1.7 min (40 atoms, 48 k-points, 10 steps) on 16 vCPUs (AMD EPYC), summing to 4.2 min.", "r²SCAN+U single point with band energies, 4 runs (10 atoms, 9×9×9 k-mesh, spin-polarised): from 15 s (bands at 22 k-points) to 44 s (bands at 868 k-points) on 16 vCPUs (AMD EPYC), summing to 1.9 min.", "r²SCAN+U single point with density of states (10 atoms, 210 k-points, 1,680-point k-mesh for the density of states, spin-polarised): 29 s on 16 vCPUs (AMD EPYC).", "r²SCAN+U+SOC single point with density of states (10 atoms, 210 k-points, 1,680-point k-mesh for the density of states): 93 s on 16 vCPUs (AMD EPYC).", "r²SCAN+U+SOC single point with band energies (10 atoms, 210 k-points, bands at 20 k-points): 35 s on 16 vCPUs (AMD EPYC).", "Together these used 5.5 vCPU-hours."]}}